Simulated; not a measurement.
{"formula": "SrCuScS3", "space_group": "Cmcm", "property": "point defect", "of": {"defect": "Li on Sr's site"}, "method": {"name": "r²SCAN supercell at one k-point, searched from several starting structures in PBEsol, corrected for its size, and set against HSE06's band edges", "program": "VASP 6.6.1, with our DFT code for the band edges and the permittivity, and pydefect 0.10.1 for the correction", "known_error": "Twenty-four acceptors' levels were 0.26 eV from measured ones on average, and mostly too deep; formation energies were 0.5 eV off for Schottky and Frenkel pairs, nearly all in halides, and a like calculation of neutral oxygen vacancies was 0.8 eV off."}, "notes": ["Charges from +1 to −1 were calculated, in a supercell of 60 atoms whose images lie 9.7 Å apart. There, at one mean-value k-point, away from Γ, VASP relaxed nine defect structures with PBEsol, and then, with r²SCAN, the best at each charge that the defect held. A relaxation stops, often at its first step in the second functional, once it is predicted to gain under 4 meV more in the first or 8 meV in the second, and that gain is counted. One that runs out of steps may have up to 50 meV left. The size correction (after Kumagai and Oba) uses a static permittivity of 13 to 21 by axis.", "Only the nearest neighbours are listed, so longer bonds may be left out.", "The remaining notes are on the crystal's structure and ground state.", "r²SCAN puts Cu's and Ag's filled d levels too high, so such a compound's gap is typically 0.6 to 1.1 eV too narrow, and can close."], "structure": {"cell": {"a": 3.827, "b": 12.906, "c": 9.744}, "sites": [["Sr", "4c", 0, 0.2522, 0.25], ["Cu", "4c", 0, 0.5292, 0.25], ["Sc", "4a", 0, 0, 0], ["S", "4c", 0, 0.9275, 0.25], ["S", "8f", 0, 0.3679, 0.5587]], "relaxed_in": "r²SCAN", "starting_structure": "a calculated one, made by putting other elements into a structure from the Materials Project or the Crystallography Open Database and relaxing it with the learned potential PET-OMat"}, "values": {"host_band_gap_eV": 1.89, "stable_charges": [0, -1], "transition_levels": [{"charges": "0/-1", "above_valence_band_eV": 0.03, "below_conduction_band_eV": 1.86, "kind": "shallow acceptor"}], "formation_energy_with_fermi_level_at_valence_band_top_eV": {"0": 1.04, "-1": 1.07}, "formation_energy_with_fermi_level_in_mid_gap_eV": 0.13, "growth_for_these_energies": {"favours_the_defect": "most", "chemical_potentials_from_elements_at_0_K_eV": {"Li": -2.35, "Sr": -4.87}, "in_equilibrium_with": ["solid CuS from the Materials Project", "solid LiScS₂ from the Materials Project"]}}, "ground_state": {"method": "r²SCAN", "program": "our DFT code", "energy_above_hull_meV_per_atom": 0, "magnetic_order": "none"}, "notes_on_the_results": {"notes": ["Aligned by the mean electrostatic potential, HSE06's valence-band top lies 0.56 eV below r²SCAN's, and its conduction-band bottom 0.16 eV above r²SCAN's, whose gap is 1.17 eV with the supercell's settings. Unless it is said below, a deep level stays put while those edges move, so its depth changes by that edge's shift.", "The level (0/−1) is shallow: no deeper state of its hole was found by a search that began in PBEsol, and a hydrogen-like model with a calculated band mass of 0.68 free-electron masses binds it by roughly 0.031 eV.", "At a charge of −1, it has 5 S at 2.39 to 3.03 Å and 1 Cu at 3.66 Å, where Sr had 8 S at 2.96 to 3.36 Å and 3 Cu at 3.46 to 3.57 Å (of which 2 Cu are now 3.73 Å away and 3 S are now 3.99 to 4.36 Å away), and lies 1.1 Å off the site.", "With the Fermi level less than 0.82 eV below the conduction-band bottom its energy is below zero, so it would form until it had pushed the Fermi level back."]}, "run_times": {"this_property": ["Our DFT code, r²SCAN single point (12 atoms, 48 k-points): 9 s on 4 vCPUs (Intel Xeon).", "Our DFT code, HSE06 single point with band energies (12 atoms, 96 k-points, bands at 1 k-point): 73 s on 16 vCPUs (AMD EPYC).", "Our DFT code, r²SCAN single point with band energies (12 atoms, 96 k-points, bands at 4 k-points): 16 s on 4 vCPUs (Intel Xeon).", "Our DFT code, r²SCAN DFPT Γ-point phonons, permittivity and Born charges with their ground state (12 atoms, 96 k-points, further k-points of its own for the field's response): 53 s on 16 vCPUs (AMD EPYC).", "pydefect, finite-size charge corrections, 9 runs: 2 to 4 s each on 4 vCPUs (Intel Xeon), summing to 27 s.", "Its runs, timed or not, include those on the perfect crystal, and any on an element, but not those behind its hull of competing phases."]}}